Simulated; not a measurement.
{"material": "amorphous SiO₂/largely crystalline HfO₂ with an oxide layer of 50% B and 50% Sc", "family": "dipole layers between amorphous silica and largely crystalline hafnia", "design": {"dopant": "B", "codopant": "Sc", "share": 50}, "added_cations_1e14_per_cm2": {"B": 3.63, "Sc": 3.63}, "method": "Learned potentials made this structure. NEP89 quenched the two films, and PET-MAD relaxed them, and then, with every mass set to 25 u, melted the middle of the stack at 5000 K, held it at 3200 K for 4.5 ps, cooled it to 1400 K in 9 ps and then to 100 K, and relaxed it. r²SCAN at 500 eV (PAW, Γ point, dipole correction) then relaxed it for up to 12 steps, towards 0.12 eV/Å. Atoms tagged 0 stayed where the potentials put them, and those tagged 2 moved as one body. The undoped stacks' and crystalline oxides' values were calculated beforehand in the DFT code, with the same PAW files. A threshold shift is the vacuum step of a blank, which is the same stack with a layer of HfO₂, less this stack's.", "check_against_measurements": "This method missed its check: for six elements, differences between mean shifts were 0.32 V off, where 0.25 was allowed and predicting no change gives 0.44. That supports a large change's direction, and not its size. The other quantities are unchecked. No measured shift was compared for B. Measured with Sc alone, in other stacks: −0.05 V for a whole film of its oxide, with fixed charge taken out (Adachi et al., ECS Transactions 11(4), 157, 2007).", "limits": "There is no silicon channel, gate metal or fixed charge, and the layer was put at the interface by hand. The potentials have no explicit long-range electrostatics. PET-MAD's energies favour large dipoles more than r²SCAN's do, so it probably exaggerates differences between layers. The slab's free faces can set its gap. The melt's height is fixed by an assumed volume for each oxide, which the added thickness mostly repeats.", "note": "This is one small glass. Its step scatters from glass to glass by 0.6 to 1.2 V, depending on the layer, so only the mean of many is a prediction. A state's shares are as the DFT code divides it among the atoms, and another division would give other shares.", "zero_of_the_shifts": "The blank only adds HfO₂ to HfO₂, which should shift nothing, yet its vacuum step lies 0.26 ± 0.05 V from that of the stack with no layer, for an unknown cause. So the zero of these shifts is unsure by about that much, and those from the blank were mostly more negative than the measured ones. This layer's mean shift is negative from the blank and positive from the stack with no layer, so the calculation doesn't show which way it moves a threshold.", "threshold_shift_of_all_cells_V": {"mean": -0.208, "standard_error": 0.075, "cells": 126, "mean_from_the_stack_with_no_layer": 0.061}, "r2SCAN": {"vacuum_step_hafnia_less_silica_eV": -0.516, "slab_gap_eV": 4.039, "highest_filled_state_shares": {"O": 0.96, "Si": 0.0, "Hf": 0.04, "Sc": 0.0, "B": 0.0}, "lowest_empty_state_shares": {"O": 0.33, "Si": 0.01, "Hf": 0.36, "Sc": 0.3, "B": 0.01}, "threshold_shift_V": -1.111, "largest_force_left_eV_per_angstrom": 0.11, "dopants": {"B": {"effective_coordination_number": 2.97, "oxygen_bond_angstrom": 1.372, "share_of_its_oxygens_on_Si": 0.36, "share_of_its_oxygens_on_Hf": 0.36}, "Sc": {"effective_coordination_number": 4.69, "oxygen_bond_angstrom": 2.072, "share_of_its_oxygens_on_Si": 0.44, "share_of_its_oxygens_on_Hf": 0.56}}, "Si_O_Si_bridges": 42, "oxygens_on_one_Si": 12, "O_O_bonds": 0}, "structure_from_the_learned_potentials": {"cell_angstrom": [10.5, 10.5, 29.0], "elements": "O O O Si O Si Si Si O O O O O O Si O Si Si O O O O O O Si O Si O O Si Si Si O Si O O O Si Si O O O O O O O O Si O O O Si O Si O O O O O O Si O Si O Si O Si O Si O Si O O O O O O O Hf O O O O O O Hf Hf Hf O Hf O Hf O O Hf O O O O O O O O O O Hf O O Hf O O O O Hf O Hf Hf O O O O Hf O Hf O O Hf O O O Hf Hf O O Hf Hf Hf Hf O Hf Hf O O Hf O Sc B O O O O Sc O O Sc B B O O O B O O Sc", "tags": "10100011111111100111100011000101010111110011101110101110000000100111000011211211212212221111122212121121122211221111222221211221111121222221222111111111111111111111", "positions_angstrom": [[5.509, 7.186, 11.727], [4.009, 0.845, 5.928], [1.859, 1.966, 12.254], [4.506, 9.771, 6.043], [3.148, 3.468, 6.396], [2.521, 4.906, 6.992], [3.35, 4.992, 9.94], [9.213, 2.972, 9.435], [5.502, 8.959, 13.448], [10.041, 6.441, 11.376], [8.101, 0.818, 11.672], [0.407, 7.805, 15.133], [2.315, 5.992, 10.664], [9.991, 3.714, 16.864], [4.443, 9.806, 14.309], [4.399, 2.02, 8.288], [7.486, 9.611, 6.235], [4.736, 1.086, 9.71], [3.394, 0.202, 13.278], [3.375, 0.633, 10.546], [7.916, 7.863, 12.464], [7.993, 0.663, 6.094], [10.472, 0.589, 6.478], [8.596, 8.468, 5.82], [6.371, 7.679, 13.01], [7.532, 6.267, 10.412], [9.773, 7.464, 6.376], [3.448, 8.718, 5.332], [9.188, 4.302, 8.506], [2.461, 0.455, 11.884], [3.411, 1.947, 6.991], [7.999, 3.154, 13.915], [0.634, 7.739, 5.487], [1.42, 3.209, 11.288], [2.069, 1.305, 7.649], [1.078, 10.174, 11.859], [1.594, 7.315, 12.751], [8.636, 7.247, 11.127], [1.13, 6.918, 11.258], [8.001, 3.121, 10.455], [2.666, 6.396, 6.284], [0.243, 10.16, 8.874], [9.025, 8.527, 10.191], [2.728, 3.553, 10.395], [1.107, 4.336, 12.428], [9.349, 5.873, 6.304], [5.621, 10.182, 9.686], [1.426, 6.868, 14.288], [1.106, 8.07, 10.132], [8.902, 1.745, 8.372], [5.686, 1.973, 10.676], [9.834, 4.478, 7.017], [4.925, 5.204, 10.284], [7.149, 2.087, 11.386], [0.123, 2.83, 10.343], [1.863, 9.152, 7.172], [10.144, 7.732, 7.953], [6.03, 9.548, 5.462], [9.42, 3.087, 6.212], [0.948, 4.583, 7.166], [9.185, 1.55, 6.772], [3.348, 5.159, 8.35], [5.913, 6.491, 10.326], [7.209, 9.273, 7.798], [2.166, 7.961, 6.058], [5.222, 0.506, 15.07], [10.369, 8.643, 9.278], [6.872, 2.879, 12.799], [1.078, 0.036, 7.534], [4.611, 9.432, 7.641], [5.838, 8.989, 8.596], [5.655, 7.423, 8.984], [1.338, 3.212, 14.59], [9.349, 0.661, 16.899], [1.678, 4.324, 23.615], [8.013, 4.208, 19.597], [9.349, 8.731, 17.251], [4.117, 0.815, 23.665], [0.197, 9.649, 16.006], [6.504, 6.604, 14.23], [1.713, 2.577, 21.659], [9.669, 5.826, 18.536], [1.677, 0.824, 23.612], [6.93, 7.818, 23.616], [0.25, 0.157, 19.546], [5.554, 4.318, 22.142], [0.306, 4.32, 22.14], [8.223, 6.067, 23.24], [0.464, 4.236, 20.008], [6.562, 2.665, 19.49], [3.778, 3.163, 17.961], [8.1, 6.346, 19.734], [5.509, 7.855, 20.133], [4.12, 4.317, 23.666], [5.554, 0.816, 22.143], [9.367, 0.82, 23.668], [3.526, 9.057, 15.367], [1.715, 9.568, 21.658], [7.986, 4.718, 14.368], [9.37, 4.319, 23.666], [0.546, 5.428, 14.428], [8.092, 8.306, 19.256], [9.686, 2.571, 21.85], [4.208, 2.771, 15.71], [7.851, 2.219, 15.249], [8.221, 9.566, 23.241], [9.691, 9.572, 21.852], [4.438, 2.566, 21.852], [8.977, 10.224, 18.712], [6.713, 6.259, 18.373], [6.964, 6.069, 21.657], [9.689, 6.069, 21.846], [1.431, 6.223, 17.346], [5.296, 9.615, 19.204], [2.979, 7.45, 19.124], [6.912, 0.638, 16.099], [8.22, 2.568, 23.243], [4.439, 9.566, 21.85], [6.966, 9.563, 21.659], [6.929, 4.321, 23.613], [1.679, 7.817, 23.609], [3.142, 7.595, 16.79], [1.715, 6.065, 21.654], [7.31, 8.049, 17.141], [3.003, 4.88, 19.339], [4.44, 6.066, 21.85], [0.303, 0.822, 22.142], [8.419, 1.758, 19.11], [1.385, 0.93, 15.903], [5.509, 4.368, 20.001], [1.796, 9.327, 19.401], [9.621, 3.447, 18.813], [9.371, 7.817, 23.662], [3.497, 10.241, 19.086], [0.306, 7.818, 22.138], [5.558, 7.816, 22.143], [2.97, 6.066, 23.238], [2.969, 2.568, 23.241], [4.119, 7.816, 23.666], [4.771, 6.207, 19.26], [2.971, 9.565, 23.24], [6.963, 2.567, 21.66], [6.926, 0.817, 23.613], [1.284, 6.063, 19.353], [9.97, 0.139, 14.358], [2.768, 1.798, 14.846], [0.982, 4.254, 13.8], [0.479, 7.797, 20.034], [9.497, 2.678, 13.463], [8.146, 6.462, 15.954], [5.753, 0.918, 20.047], [10.148, 2.056, 15.478], [7.253, 9.272, 15.59], [6.892, 10.163, 17.956], [10.174, 5.804, 16.512], [7.535, 5.924, 14.84], [4.65, 2.728, 16.966], [5.116, 8.166, 17.552], [1.667, 8.986, 17.375], [2.804, 6.619, 15.048], [3.518, 4.472, 18.135], [4.108, 5.523, 17.411], [5.888, 2.246, 17.436], [9.902, 0.714, 12.518]]}, "structure_after_r2SCAN": {"cell_angstrom": [10.5, 10.5, 29.0], "elements": "O O O Si O Si Si Si O O O O O O Si O Si Si O O O O O O Si O Si O O Si Si Si O Si O O O Si Si O O O O O O O O Si O O O Si O Si O O O O O O Si O Si O Si O Si O Si O Si O O O O O O O Hf O O O O O O Hf Hf Hf O Hf O Hf O O Hf O O O O O O O O O O Hf O O Hf O O O O Hf O Hf Hf O O O O Hf O Hf O O Hf O O O Hf Hf O O Hf Hf Hf Hf O Hf Hf O O Hf O Sc B O O O O Sc O O Sc B B O O O B O O Sc", "tags": "10100011111111100111100011000101010111110011101110101110000000100111000011211211212212221111122212121121122211221111222221211221111121222221222111111111111111111111", "positions_angstrom": [[5.476, 7.219, 11.669], [4.009, 0.845, 5.928], [1.869, 2.045, 12.218], [4.506, 9.771, 6.043], [3.148, 3.468, 6.396], [2.521, 4.906, 6.992], [3.344, 5.003, 9.934], [9.144, 2.976, 9.427], [5.457, 9.075, 13.29], [10.038, 6.461, 11.311], [7.926, 0.908, 11.675], [0.336, 7.974, 14.974], [2.356, 6.041, 10.655], [9.917, 3.911, 16.706], [4.404, 9.942, 14.139], [4.399, 2.02, 8.288], [7.486, 9.611, 6.235], [4.685, 1.077, 9.687], [3.311, 0.235, 13.107], [3.273, 0.63, 10.418], [7.883, 7.88, 12.424], [7.993, 0.663, 6.094], [10.472, 0.589, 6.478], [8.596, 8.468, 5.82], [6.318, 7.767, 12.938], [7.523, 6.26, 10.4], [9.773, 7.464, 6.376], [3.448, 8.718, 5.332], [9.188, 4.302, 8.506], [2.364, 0.504, 11.762], [3.411, 1.947, 6.991], [7.945, 3.358, 13.777], [0.634, 7.739, 5.487], [1.356, 3.256, 11.247], [2.069, 1.305, 7.649], [0.938, 10.314, 11.7], [1.563, 7.469, 12.642], [8.62, 7.256, 11.101], [1.127, 6.946, 11.192], [7.868, 3.148, 10.355], [2.666, 6.396, 6.284], [0.243, 10.16, 8.874], [9.006, 8.542, 10.17], [2.631, 3.582, 10.308], [1.068, 4.437, 12.32], [9.349, 5.873, 6.304], [5.607, 10.196, 9.677], [1.376, 7.027, 14.173], [1.121, 8.08, 10.059], [8.902, 1.745, 8.372], [5.536, 2.001, 10.705], [9.834, 4.478, 7.017], [4.924, 5.18, 10.28], [7.01, 2.187, 11.358], [0.019, 2.798, 10.388], [1.863, 9.152, 7.172], [10.144, 7.732, 7.953], [6.03, 9.548, 5.462], [9.42, 3.087, 6.212], [0.948, 4.583, 7.166], [9.185, 1.55, 6.772], [3.348, 5.159, 8.35], [5.904, 6.477, 10.31], [7.209, 9.273, 7.798], [2.166, 7.961, 6.058], [5.165, 0.7, 14.824], [10.352, 8.654, 9.268], [6.773, 3.089, 12.706], [1.078, 0.036, 7.534], [4.611, 9.432, 7.641], [5.838, 8.989, 8.596], [5.655, 7.423, 8.984], [1.257, 3.371, 14.482], [9.298, 0.866, 16.734], [1.614, 4.615, 23.39], [7.955, 4.447, 19.368], [9.248, 8.952, 17.077], [4.052, 1.106, 23.44], [0.101, 9.828, 15.825], [6.385, 6.728, 14.189], [1.649, 2.868, 21.434], [9.62, 6.082, 18.342], [1.612, 1.115, 23.387], [6.865, 8.11, 23.391], [0.175, 0.444, 19.33], [5.49, 4.609, 21.917], [0.242, 4.612, 21.915], [8.158, 6.358, 23.015], [0.385, 4.505, 19.809], [6.476, 2.93, 19.262], [3.701, 3.414, 17.738], [8.066, 6.574, 19.546], [5.42, 8.133, 19.916], [4.055, 4.608, 23.441], [5.49, 1.107, 21.918], [9.303, 1.111, 23.443], [3.496, 9.238, 15.227], [1.651, 9.86, 21.433], [7.967, 4.918, 14.235], [9.306, 4.61, 23.44], [0.496, 5.592, 14.286], [8.021, 8.541, 19.093], [9.622, 2.863, 21.625], [4.106, 2.935, 15.49], [7.802, 2.424, 15.105], [8.156, 9.858, 23.016], [9.626, 9.863, 21.627], [4.373, 2.858, 21.627], [8.889, 10.451, 18.544], [6.673, 6.505, 18.184], [6.9, 6.36, 21.432], [9.624, 6.36, 21.622], [1.364, 6.439, 17.146], [5.206, 9.892, 19.007], [2.894, 7.71, 18.918], [6.829, 0.838, 15.899], [8.155, 2.86, 23.018], [4.375, 9.857, 21.625], [6.901, 9.854, 21.434], [6.865, 4.612, 23.388], [1.614, 8.109, 23.384], [3.077, 7.798, 16.63], [1.651, 6.357, 21.428], [7.239, 8.27, 16.977], [2.929, 5.134, 19.122], [4.375, 6.358, 21.625], [0.239, 1.114, 21.917], [8.31, 1.985, 18.908], [1.312, 1.082, 15.683], [5.45, 4.644, 19.778], [1.711, 9.607, 19.175], [9.564, 3.64, 18.646], [9.306, 8.108, 23.437], [3.416, 10.505, 18.838], [0.242, 8.109, 21.912], [5.493, 8.107, 21.918], [2.906, 6.357, 23.013], [2.905, 2.859, 23.016], [4.055, 8.107, 23.441], [4.719, 6.477, 19.038], [2.906, 9.856, 23.015], [6.898, 2.858, 21.435], [6.862, 1.109, 23.388], [1.217, 6.328, 19.148], [9.86, 0.32, 14.196], [2.697, 1.938, 14.616], [0.923, 4.404, 13.691], [0.407, 8.077, 19.814], [9.424, 2.864, 13.289], [8.11, 6.668, 15.812], [5.659, 1.198, 19.827], [10.092, 2.244, 15.338], [7.172, 9.472, 15.398], [6.815, 10.383, 17.756], [10.098, 5.992, 16.345], [7.479, 6.096, 14.739], [4.552, 2.936, 16.746], [5.041, 8.377, 17.39], [1.57, 9.204, 17.177], [2.762, 6.798, 14.902], [3.451, 4.722, 17.925], [4.053, 5.768, 17.204], [5.788, 2.453, 17.212], [9.782, 0.876, 12.377]]}, "run_times": ["melt and quench of 2 cells with the learned potential PET-MAD, 64 runs (164 atoms): 2,344 to 6,112 s each on 4 vCPUs (AMD EPYC, Intel Xeon).", "r²SCAN relaxation, 128 runs (164 atoms): 100 to 1,274 s each on 16 vCPUs (AMD EPYC, Intel Xeon).", "HSE06 single point, 4 runs (164 atoms): 484 to 896 s each on 16 vCPUs (AMD EPYC, Intel Xeon)."]}